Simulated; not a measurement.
{"formula": "ZnGeO3", "space_group": "Pnma", "property": "band gap", "method": {"name": "HSE06, without phonons or spin–orbit coupling, but for the values that name the coupling", "program": "dft", "known_error": "In our tests on 31 oxides and halides of Zn, Cd, Ga, In, Ge, Sn or Sb, HSE06's gap was nearly always narrower than the measured one, by 0.55 eV on average."}, "values": {"band_gap_eV": 3.97, "gap_type": "direct", "valence_top_at": "Γ", "conduction_bottom_at": "Γ", "least_direct_gap_eV": 3.97, "band_gap_with_spin_orbit_eV": 3.97}, "structure": {"cell": {"a": 5.073, "b": 7.314, "c": 4.992}, "sites": [["Zn", "4c", 0.0392, 0.25, 0.4952], ["Ge", "4a", 0, 0, 0], ["O", "4c", 0.4418, 0.25, 0.6141], ["O", "8d", 0.191, 0.5608, 0.6849]], "relaxed_in": "r²SCAN", "starting_structure": "a calculated one from the Materials Cloud three-dimensional crystals database, as copied in the data set Massive Atomic Diversity"}, "ground_state": {"method": "r²SCAN", "program": "dft", "energy_above_hull_meV_per_atom": 100, "band_gap_eV": 2.76, "magnetic_order": "none"}, "notes_on_the_results": {"notes": ["Spin–orbit coupling doesn't change the gap in r²SCAN on this structure, and so is taken not to change HSE06's.", "The remaining notes are on the crystal's structure and ground state.", "Another structure of this formula, one from the Materials Project in space group R-3, lies 84 meV per atom below the crystal."]}, "run_times": {"this_property": ["HSE06 single point with band energies (20 atoms, 64 k-points, bands at 1 k-point): 39 s on 16 vCPUs (AMD EPYC).", "r²SCAN+SOC single point with band energies (20 atoms, 72 k-points, with a search for the band edges): 3.3 min on 16 vCPUs (AMD EPYC).", "Together these used 63 vCPU-minutes.", "Of these, the runs added for a study of the band edges with spin–orbit coupling used 53 vCPU-minutes."]}}